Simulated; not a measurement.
{"formula": "CuNbO3", "space_group": "P2_1/c", "property": "point defect", "of": {"defect": "Cu on Nb's site"}, "method": {"name": "r²SCAN supercell at one k-point, searched from several starting structures in PBEsol, relaxed in VASP, given its energies by single points in our DFT code, corrected for its size, and set against HSE06's band edges", "program": "VASP 6.6.1 for the supercells' structures, with our DFT code for their energies, our DFT code for the band edges and the permittivity, and pydefect 0.10.1 for the correction", "known_error": "This sort of defect wasn't checked systematically, but donors' levels deeper than 0.1 eV were 0.4 eV from measured ones on average, and anion vacancies' 0.6 eV; formation energies were 0.5 eV off for Schottky and Frenkel pairs, nearly all in halides, and a like calculation of neutral oxygen vacancies was 0.8 eV off. All those tests but the oxygen vacancies' had VASP's energies for the supercells, and not our DFT code's. The cells weren't relaxed again in our DFT code, which would usually change the energies only slightly. A capture's relaxation and emission peak are more sensitive to that."}, "notes": ["Charges from −2 to −4 were calculated, in a supercell of 80 atoms whose images lie 10.2 Å apart. There, at one mean-value k-point, away from Γ, VASP relaxed eleven defect structures with PBEsol, and then, with r²SCAN, the best at each charge that the defect held. A relaxation stops, often at its first step in the second functional, once it is predicted to gain under 4 meV more in the first or 8 meV in the second, and that gain is counted. One that runs out of steps may have up to 50 meV left. The size correction (after Kumagai and Oba) uses a static permittivity of 35 to 54 by axis. Of two sites it is on the one that is lowest at a charge of −4, by 0.00 eV in PBEsol. Its other charges were started only there, and on another site its levels may differ.", "Where Cu has a partly filled d or f shell, its levels are less sure, since r²SCAN misplaces such a shell.", "The remaining notes are on the crystal's structure and ground state.", "A real form can lie above another if it is made at high pressure or temperature. DFT can also misrank two forms, as r²SCAN puts rutile above anatase, and hcp Co above bcc.", "r²SCAN binds monovalent Cu in oxides too weakly against divalent Cu and the metal, by about 0.1 eV for each Cu atom in our test against measurement. So it makes Cu₂O unstable against CuO and Cu, though the real one is stable.", "r²SCAN puts Cu's and Ag's filled d levels too high, so such a compound's gap is typically 0.8 to 1.5 eV too narrow, and can close."], "caution": "Some of these results are doubtful; see the notes after them.", "values": {"host_band_gap_eV": 1.82, "stable_charges": [-1, -2, -3, -4], "further_charges_may_be_stable": true, "transition_levels": [{"charges": "-1/-2", "above_valence_band_eV": null, "below_conduction_band_eV": null}, {"charges": "-2/-3", "above_valence_band_eV": 1.17, "below_conduction_band_eV": 0.65}, {"charges": "-3/-4", "above_valence_band_eV": 1.36, "below_conduction_band_eV": 0.45}], "formation_energy_with_fermi_level_at_valence_band_top_eV": {"-1": null, "-2": 2.21, "-3": 3.37, "-4": 4.74}, "formation_energy_with_fermi_level_in_mid_gap_eV": 0.39, "growth_for_these_energies": {"favours_the_defect": "most", "chemical_potentials_from_elements_at_0_K_eV": {"Cu": 0.0, "Nb": -6.26}, "in_equilibrium_with": ["the phases into which the crystal would decompose, in its place", "elemental Cu", "solid CuO from the Materials Project", "solid Nb₂O₅ from the Materials Project"]}, "unpaired_electrons": {"-2": 2, "-3": 1, "-4": 0}, "capture_of_a_carrier": {"charge_before": -3, "captures": "hole", "zero_phonon_line_eV": 1.17, "relaxation_energy_eV": null, "mean_phonon_energy_meV": null, "huang_rhys_factor": null, "classical_barrier_to_nonradiative_capture_eV": null, "emission_peak_if_radiative_eV": null, "emission_width_at_300_K_eV": null}}, "structure": {"cell": {"a": 5.65, "b": 5.115, "c": 7.685, "beta": 95.35}, "sites": [["Cu", "4e", 0.2403, 0.2303, 0.0025], ["Nb", "4e", 0.2584, 0.732, 0.2815], ["O", "4e", 0.0527, 0.0646, 0.8079], ["O", "4e", 0.247, 0.6215, 0.0056], ["O", "4e", 0.437, 0.0549, 0.1917]], "relaxed_in": "r²SCAN", "starting_structure": "a measured one from the Crystallography Open Database"}, "ground_state": {"method": "r²SCAN", "program": "our DFT code", "energy_above_hull_meV_per_atom": 73, "magnetic_order": "none"}, "notes_on_the_results": {"notes": ["Aligned by the mean electrostatic potential, HSE06's valence-band top lies 0.89 eV below r²SCAN's, and its conduction-band bottom 0.12 eV above r²SCAN's, whose gap is 0.82 eV with the supercell's settings. Unless it is said below, a deep level stays put while those edges move, so its depth changes by that edge's shift.", "The formation energies and levels are from single points in our DFT code with r²SCAN, at the same k-point, on the structures that VASP relaxed: the perfect cell's and the defect's at charges of −2, −3 and −4, and also as the trapped hole distorts it. The elements' energies are our DFT code's too, as the chemical potentials are. The structures, the spins, the orbitals that decide which states count, the band masses and the relaxation that follows a capture are VASP's. So are r²SCAN's own gap and band edges above, and the energy by which the perfect crystal traps a carrier, which therefore compares only roughly with the energies here.", "The level (−1/−2) isn't given: a further hole may well be held like the one before it, but this method can't show how deeply. It isn't known whether the defect can turn positive.", "At a charge of −4, it has 6 O at 2.05 to 2.22 Å, where Nb had 6 O at 1.89 to 2.19 Å. At a charge of −3, with one unpaired electron and 56% of the atoms' spin on two Cu, it has 6 O at 1.99 to 2.28 Å, where Nb had 6 O at 1.89 to 2.19 Å, and lies 0.3 Å off the site, and one Cu atom has moved 0.9 Å towards the defect's site. At a charge of −2, with two unpaired electrons and 52% of the atoms' spin on two Cu, it has 6 O at 1.96 to 2.32 Å, where Nb had 6 O at 1.89 to 2.19 Å, and lies 0.3 Å off the site, and one Cu atom has moved 0.9 Å towards the defect's site.", "These energies put the crystal 73 meV per atom above its competing phases of other formulas, so it is taken as level with them, which narrows the chemical potentials' range or fixes them.", "At a charge of −3 the defect can capture a hole from the valence-band top, which frees 1.17 eV. The energy that the atoms then give to phonons is uncertain, since before they move the captured carrier may lie partly in a band, so it isn't given, and nor is what follows from it. Any error in HSE06's gap passes into these energies. Transitions within Cu's own d or f shells weren't calculated. The hole is taken from its band's edge, though by this method it first traps itself in this crystal, by 0.27 eV, which would lower the zero-phonon line by as much.", "Whether a charge more positive than −1 is stable isn't known, since that turns on an energy that this method can't give.", "These numbers aren't settled, and are only for information. With the Fermi level at the valence-band top, the formation energy came out at 2.10 eV or less at a charge of 0 and 2.12 eV or less at −1. A bound isn't a run's energy, but that of the next charge with a weakly bound carrier added.", "O₂ is taken as no richer than at 1000 K and 1 bar, and all else is at 0 K. With the Fermi level less than 0.72 eV below the conduction-band bottom its energy is below zero, so it would form until it had pushed the Fermi level back. No growth is in equilibrium with so unstable a crystal. Its own atoms' chemical potentials are on average 0.07 eV higher than those that are used, and one element's may be many times that, which would shift the formation energies, but not the levels.", "The charge −3 is stable by only 0.10 eV, which is within this method's error, so it may not be stable at all. Each charge's spin was chosen at a k-point that splits degenerate levels, and in PBEsol unless another came close there, so a higher one may be the true one. Only the nearest neighbours are listed, so longer bonds may be left out.", "The remaining notes are on the crystal's structure and ground state.", "The crystal's relaxation began in space group Pc with 20 atoms in the primitive cell, and ended within 0.03 Å of the higher symmetry of space group P2_1/c.", "Another structure of this formula, a measured one (COD 1530352) in space group C2/m, lies 41 meV per atom below the crystal."]}, "run_times": {"this_property": ["Our DFT code, r²SCAN single point (20 atoms, 48 k-points): 16 s on 4 vCPUs (Intel Xeon).", "Our DFT code, r²SCAN single point (20 atoms, 168 k-points): 8 s on 16 vCPUs (AMD EPYC).", "Our DFT code, HSE06 single point with band energies (20 atoms, 72 k-points, bands at 4 k-points): 2.9 min on 16 vCPUs (Intel Xeon).", "Our DFT code, r²SCAN single point with band energies (20 atoms, 80 k-points, bands at 4 k-points): 19 s on 4 vCPUs (Intel Xeon).", "Our DFT code, r²SCAN DFPT Γ-point phonons, permittivity and Born charges with their ground state (20 atoms, 96 k-points, further k-points of its own for the field's response): 1.9 min on 16 vCPUs (AMD EPYC).", "pydefect, finite-size charge corrections, 24 runs: 2 to 5 s each on 4 vCPUs, summing to 70 s.", "Our DFT code, r²SCAN single point, 5 runs (80 atoms, 1 k-point): from 47 s (charged cell) to 1.9 min (spin-polarised, charged cell) on 4 vCPUs (Intel Xeon), summing to 5.3 min.", "Our DFT code, r²SCAN single point with band energies (20 atoms, 80 k-points, bands at 14 k-points): 36 s on 4 vCPUs (Intel Xeon).", "Its runs, timed or not, include those on the perfect crystal, and any on an element, but not those behind its hull of competing phases."]}}